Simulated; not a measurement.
{"formula": "PtIn6Ge2O9", "space_group": "Fm-3m", "property": "point defect", "of": {"defect": "N on O's site", "site": ["O", "32f", 0.3504, 0.3504, 0.3504]}, "method": {"name": "DD-RSH-CAM supercell at one k-point, with the atoms held where r²SCAN left them after a search in PBEsol, and corrected for its size", "program": "VASP 6.6.1, with our DFT code for the band gap and the permittivities, and pydefect 0.10.1 for the correction", "known_error": "Four deep acceptors' levels were 0.4 to 1.2 eV deeper than measured."}, "notes": ["The remaining notes are on the crystal's structure and ground state.", "The gap of an oxide of Zn, Cd, In or tetravalent Sn in r²SCAN is often half the real one."], "caution": "Some of these results are doubtful; see the notes after them.", "structure": {"cell": {"a": 10.1}, "sites": [["Pt", "4a", 0, 0, 0], ["In", "24e", 0.2615, 0, 0], ["Ge", "8c", 0.25, 0.25, 0.25], ["O", "4b", 0.5, 0.5, 0.5], ["O", "32f", 0.3504, 0.3504, 0.3504]], "relaxed_in": "r²SCAN", "starting_structure": "a measured one from the Crystallography Open Database"}, "values": {"stable_charges": null, "transition_levels": null}, "ground_state": {"method": "r²SCAN", "program": "our DFT code", "energy_above_hull_meV_per_atom": 0, "magnetic_order": "none"}, "notes_on_the_results": {"notes": ["Charges from +1 to −1 were calculated, in a supercell of 72 atoms whose images lie 10.1 Å apart. There, at one mean-value k-point, away from Γ, VASP relaxed nine defect structures with PBEsol, and then, with r²SCAN, the best at each charge that the defect held. A relaxation stops, often at its first step in the second functional, once it is predicted to gain under 4 meV more in the first or 8 meV in the second, and that gain is counted. One that runs out of steps may have up to 50 meV left. The size correction (after Kumagai and Oba) uses a static permittivity of 18.4. Of two sites it is on the one that is lowest at a charge of −1, by 1.18 eV in PBEsol. Its other charges were started only there, and on another site its levels may differ.", "VASP then ran DD-RSH-CAM on two of the defect's structures and on the perfect cell, with the atoms held. Those are the states that were stable in r²SCAN or might become so, and the hybrid hasn't tested any other charge. The valence-band top is the perfect cell's highest level, moved by r²SCAN's step from its k-point to the true top, and the gap of 2.8 eV is DD-RSH-CAM's by our DFT code. These values leave out spin–orbit coupling, which narrows the ground state's gap by 0.09 eV. DD-RSH-CAM's share of exact exchange falls from 100% at short range to 16% at long range, which is the inverse of the crystal's electronic permittivity, and is half way between at 0.4 Å. Where a band edge is made of d levels whose shell isn't full, DD-RSH-CAM's gap can be far too wide: by 1 to 3 eV in the monoxides from MnO to NiO (Liu et al., 2020, J. Phys.: Condens. Matter 32, 015502). In our tests it is 0.7 eV too wide in TiO₂, whose shell is empty, and in LiCoO₂, whose cobalt has no moment, it is 6.5 eV where HSE06 gives 4.2.", "Its levels in DD-RSH-CAM aren't settled, since at a charge of +1 a carrier has a wide orbital, which in so small a cell gains up to 0.3 eV too much by exchange with itself.", "Counting from the valence-band top, the study from r²SCAN's energies, in HSE06's gap of 2.5 eV, has (+1/−1) unsettled at 0.17 eV. Not all of that study's levels are settled.", "These further numbers aren't settled. By DD-RSH-CAM's own states, at +1 and −1, (+1/−1) lies 0.56 eV above the valence-band top. The energy of a hole in a wide orbital depends on the cell. At its one k-point, the perfect crystal's highest filled level lies 0.05 eV below the valence-band top, and the hole gains up to 0.28 eV by exchange with itself."]}, "run_times": {"this_property": ["Our DFT code, r²SCAN DFPT permittivity and Born charges with their ground state (18 atoms, 4×4×4 k-mesh, further k-points of its own for the field's response): 20 s on 16 vCPUs (AMD EPYC).", "Our DFT code, RPA@r²SCAN dielectric matrix at one q-point with its ground state (18 atoms, 4 k-points, 1,074 empty bands, 150 eV screening cutoff): 24 s on 16 vCPUs (AMD EPYC).", "Our DFT code, DD-RSH-CAM single point (18 atoms, 4×4×4 k-mesh): 41 s on 16 vCPUs (AMD EPYC).", "Our DFT code, DD-RSH-CAM's screened stand-in single point with band energies (18 atoms, 4×4×4 k-mesh, bands at 1 k-point): 53 s on 16 vCPUs (AMD EPYC).", "Our DFT code, r²SCAN single point (18 atoms, 4×4×4 k-mesh): 7 s on 4 vCPUs (AMD EPYC 9R45).", "Our DFT code, HSE06 single point with band energies (18 atoms, 4×4×4 k-mesh, bands at 1 k-point): 59 s on 16 vCPUs (AMD EPYC).", "Our DFT code, r²SCAN single point with band energies (18 atoms, 4×4×4 k-mesh, bands at 4 k-points): 13 s on 4 vCPUs (Intel Xeon Platinum 8259CL).", "Our DFT code, r²SCAN DFPT Γ-point phonons, permittivity and Born charges with their ground state (18 atoms, 4×4×4 k-mesh, further k-points of its own for the field's response): 40 s on 16 vCPUs (AMD EPYC).", "pydefect, finite-size charge corrections, 17 runs: 2 to 4 s each on 4 vCPUs (AMD EPYC), summing to 44 s.", "Its runs, timed or not, include those on the perfect crystal, and the semilocal search for the defect's structures."]}}